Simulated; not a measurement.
{"formula": "ZrCu2", "space_group": "I4/mmm", "property": "orbital make-up of the electronic states", "method": {"name": "r²SCAN, with Löwdin's projections of the states", "program": "our DFT code", "known_error": "In our tests on 61 crystals, our DFT code and VASP agreed within 0.05 eV on a centre and 1 point on a share nine times in ten, but another choice of orbitals often changes a share by 10 to 60% of itself, and typically moves a centre by 0.1 eV, or by 0.3 for an early metal's d and 0.7 for a metal's p."}, "notes": ["Our DFT code projects the states on free atoms' orbitals, made orthogonal by Löwdin's method, and our own script averages over energy, so counts and shares are approximate.", "A shell's centre is the mean energy of the middle 80% of its filled states, over all its element's atoms, and its marks are the means around their 10% and 90% points. Its count includes its share of the bonds, so a formally empty shell has one too.", "Energies are from the Fermi level, and states are counted down to −12 eV, or −17 for Zr 4d. A shell may have gaps between its marks, so its centre is a mean and needn't be a level. Weight in a distant band can pull a mark far out, and the centre too.", "Densities of states are of both spins, and are converged to about 5%, except beside narrow peaks and in dips. Those at the Fermi level are averaged over about 0.1 eV, so beside a steep edge they take in its tail.", "The rest of the states lies in shells that aren't named, such as most elements' outer s, or in no orbital, as between the atoms. Most metals' empty p shells aren't projected on, so their neighbours' counts and shares take in part of that weight."], "caution": "The crystal's structure or ground state is in some doubt; see the notes after the results.", "structure": {"cell": {"a": 3.285, "c": 8.48}, "sites": [["Zr", "2a", 0, 0, 0], ["Cu", "4e", 0, 0, 0.3191]], "relaxed_in": "r²SCAN", "starting_structure": "a calculated one from the Alexandria database"}, "values": {"filled_shells": {"Zr 4d": {"electrons_per_atom": 3.3, "centre_eV": -2.42, "lower_mark_eV": -5.0, "upper_mark_eV": -0.3}, "Cu 3d": {"electrons_per_atom": 9.7, "centre_eV": -3.6, "lower_mark_eV": -4.5, "upper_mark_eV": -2.7}}, "states_at_the_fermi_level_per_eV_per_atom": 0.37, "mean_states_per_eV_per_atom_in_ranges_from_the_fermi_level": {"−1.5 to 0 eV": 0.45, "−0.3 to 0 eV": 0.55, "0 to 0.3 eV": 0.34, "0 to 1.5 eV": 0.71}, "shares_at_the_fermi_level_percent": {"Zr 4d": 73, "Cu 3d": 13, "the rest": 14}, "states_at_the_fermi_level_per_eV_per_atom_of_its_element": {"Zr 4d": 0.81, "Cu 3d": 0.071}}, "ground_state": {"method": "r²SCAN", "program": "our DFT code", "energy_above_hull_meV_per_atom": 68, "magnetic_order": "none"}, "notes_on_the_results": {"notes": ["Within 1.5 eV of the Fermi level the density of states, per eV and atom and averaged over about 0.1 eV, is highest (1.50) at +1.10 eV. It stays above half of that from +0.88 to +1.43 eV. Within 1.5 eV of the Fermi level it is lowest (0.30) at +0.10 eV.", "The remaining notes are on the crystal's structure and ground state.", "Another structure of this formula, one from Alexandria in space group P6/mmm, lies 45 meV per atom below the crystal."]}, "run_times": {"this_property": ["Our DFT code, r²SCAN single point with density of states (3 atoms, 12×12×12 k-mesh, 21×21×21 k-mesh for the density of states): 30 s on 4 vCPUs (Intel Xeon)."]}}